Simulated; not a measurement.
{"subject": "Segregation of Ti in place of Al to the coincidence interface of Al3Sc(111) with Ti-terminated TiN(111)", "series": ["Guests in place of Al at the coincidence interface of Al3Sc(111) with Ti-terminated TiN(111), in which the guest changes", "Ti in place of Al at the interfaces of Al3Sc (L12), in which the other material or the faces that meet changes"], "method": "Plane-wave PAW r²SCAN, at a cutoff of 510 eV, with no spin–orbit coupling, zero-point energy or entropy. The periodic cell has 156 sites and one guest for every 0.87 nm² of the interface, 10.0 Å from its images. Its size is fixed, and its second interface, whose atoms are held, is 14.3 Å away across the Al3Sc. The learned potential PET-MAD proposed forms at the interface from 20 starts. r²SCAN relaxed 2 of those forms, mostly the likeliest to be lowest. The perfect crystal, in a cell of 108 sites, was searched likewise. Throughout, the perfect crystal included, the guest replaces one Al atom. It may prefer another sort of site, which isn't compared here. A guest beside a vacancy wasn't tried, and a large one may lie lower there. Nor was it tried on the sites of the TiN or inside that, where it may lie lower. Relaxations ran to 0.015 eV/Å, looser than the program's default, on 4 k-points with a Gaussian smearing of 0.25 eV. Each energy is a single point on 28 k-points, at a smearing of 0.15 eV, with a search for lower electronic states, extrapolated to no smearing. In those the program solves a few k-points and interpolates to the rest, which isn't its default, and the search's trials take a coarser mesh. The other cells' meshes are about as dense. The other methods are such single points on r²SCAN's lowest structures, scaled to their own volume of Al3Sc: PBEsol (480 eV, lengths × 0.9961) and RPBE (480 eV, lengths × 1.0128). Neighbours are an element's atoms up to 1.25 times as far as its nearest. A Bader charge is left out where the program warned that the basins are ill-defined. A segregation energy is a form's energy less that of the guest's lowest form in the perfect crystal, so a negative one means that the interface binds it. Whether the guest would dissolve or precipitate isn't tested.", "known_errors": "In our tests on 6 cases at interfaces, twice the area moved the lowest segregation energy by 0.04 eV on average (8% of the mean size, and at most 0.11 eV), and the change in the work of separation by 0.07 eV on average (8% of the mean size, and at most 0.18 eV). Harder searches on other potentials found a form over 0.05 eV lower, in the bulk or at the interface, in none of 20 random cases, and on the faces in 4 of 20. None of those tests had a compound wire or SiO2. ", "lab_check": "Too few measurements could be compared to pass or fail our segregation energies at interfaces. Against the only one, a loosely measured enthalpy at Al's interface with Al₂O₃, r²SCAN bound the guest too weakly, by 57% of the measured size.", "clean_interface": {"method": "r²SCAN", "surface_cells_of_wire_and_partner": [1, 4], "angle_between_their_shortest_lattice_vectors_deg": 0.0, "wire_strain_percent": 0, "partner_principal_strains_percent": [-3.4, -3.4], "wire_thickness_A": 14.3, "partner_thickness_A": 9.7, "wire_atoms_in_a_full_layer": 12, "wire_atoms_added_at_the_interface": 0, "wires_outer_layers": [{"atoms": 12, "spacing_from_the_partners_first_layer_A": 2.33}], "pairs_across_the_interface": {"Al-N": {"shortest_A": 3.82}, "Al-Ti": {"shortest_A": 2.82, "within_3.37_A": {"pairs_per_nm2": 31.1, "mean_A": 2.82}}, "Sc-N": {"shortest_A": 4.02}, "Sc-Ti": {"shortest_A": 3.0, "within_3.96_A": {"pairs_per_nm2": 10.4, "mean_A": 3.0}}}, "work_of_separation_J_m2": 3.97, "work_of_parting_one_layer_within_the_wire_J_m2": 2.72, "found_by": "learned potentials' searches over translations and the number of the wire's formula units, with the lowest forms relaxed in r²SCAN. The orientation and termination were chosen, and the interface was kept sharp."}, "in_the_perfect_crystal": [{"form": "in place of Al", "r²SCAN": {"site_without_the_guest": {"neighbours": "4 Sc at a mean 2.89 Å and 8 Al at a mean 2.89 Å", "Voronoi_volume_A3": 17.1}, "guest_to_neighbours_A": {"Al": [2.86, 2.86, 2.86, 2.86, 2.86, 2.86, 2.86, 2.86], "Sc": [2.93, 2.93, 2.93, 2.93]}, "guest_Voronoi_volume_A3": 16.9, "largest_move_of_the_host_A": 0.05, "guest_Bader_charge_e": 0.7, "guest_Hirshfeld_moment_muB": 1.27}, "PBEsol": {"guest_Hirshfeld_moment_muB": 0.66}, "RPBE": {"guest_Hirshfeld_moment_muB": 1.03}}], "at_the_interface": [{"form": "in place of Al, 3.6 Å from the plane", "such_places_per_nm2": 10.37, "r²SCAN": {"site_without_the_guest": {"neighbours": "4 Sc at a mean 2.87 Å and 8 Al at a mean 2.91 Å", "Voronoi_volume_A3": 17.2}, "guest_to_neighbours_A": {"Al": [2.83, 2.83, 2.89, 2.89, 2.89, 2.89, 2.92, 2.92], "Sc": [2.83, 2.93, 2.93, 2.93]}, "guest_Voronoi_volume_A3": 17.1, "largest_move_of_the_host_A": 0.05, "guest_Hirshfeld_moment_muB": 1.31, "segregation_energy_eV": -0.05}, "PBEsol": {"guest_Hirshfeld_moment_muB": 0.97}, "RPBE": {"guest_Hirshfeld_moment_muB": 1.16}}, {"form": "in place of Al, 1.1 Å from the plane", "such_places_per_nm2": 10.37, "r²SCAN": {"site_without_the_guest": {"neighbours": "6 Al at a mean 2.91 Å, 3 Ti at a mean 2.82 Å, 3 Sc at a mean 2.93 Å and 3 N at a mean 3.84 Å", "Voronoi_volume_A3": 17.1}, "guest_to_neighbours_A": {"Ti": [2.79, 2.82, 2.82], "Al": [2.83, 2.83, 2.9, 2.9, 2.97, 2.97], "Sc": [2.93, 2.93, 3.02], "N": [3.83, 3.83, 3.84]}, "guest_Voronoi_volume_A3": 17.1, "largest_move_of_the_host_A": 0.05, "guest_Bader_charge_e": 0.32, "guest_Hirshfeld_moment_muB": 0.82, "segregation_energy_eV": 0.25}}], "lowest_form": {"segregation_energy_eV": {"r²SCAN": -0.05, "PBEsol": 0.0, "RPBE": 0.0}, "agreement": "In r²SCAN, PBEsol and RPBE the value is within 0.05 eV of zero."}, "cohesion": {"method": "The cell is parted between its two materials by 13 Å of vacuum, with a dipole correction, and relaxed. The change in the work of separation is the guest's energy on the faces less that in its lowest form at the interface (Rice and Wang's measure), so a positive one strengthens it and a negative one embrittles it. This is ideal brittle parting, with no plasticity, and it matters only as far as the guest gathers there. r²SCAN relaxed 2 of the potential's forms on the faces. The two materials stay joined at the cell's second interface.", "lab_check": "This sort missed its lab check, of the sign of a guest's effect on adhesion. With the guest in the lowest form that counted on either face, r²SCAN (in some cases r²SCAN+rVV10) had the right sign in 12 of 13 cases where it lowers a measured adhesion, and in 6 of 11 where it raises one (3 of 11 before we found values on oxides' faces unsound, and stopped counting them). With the guest kept on the wire's face those were 9 of 13 and 9 of 11. Most of the measurements are loose, and a bare face can be far more reactive than a real one.", "doubts": ["Some of these results are doubtful; see the notes after them."], "with_the_guest_on_the_face_of_the_wire": {"form": "in place of Al, 2.4 Å beneath the outermost plane of the face of Al3Sc", "r²SCAN": {"site_without_the_guest": {"neighbours": "8 Al at a mean 2.92 Å and 4 Sc at a mean 2.88 Å", "Voronoi_volume_A3": 17.3}, "guest_to_neighbours_A": {"Al": [2.85, 2.85, 2.88, 2.88, 2.91, 2.91, 2.92, 2.92], "Sc": [2.87, 2.92, 2.92, 2.98]}, "guest_Voronoi_volume_A3": 17.3, "largest_move_of_the_host_A": 0.08, "guest_Bader_charge_e": 0.67, "guest_Hirshfeld_moment_muB": 1.22, "change_in_work_function_eV": -0.06, "segregation_energy_eV": 0.01}, "PBEsol": {"guest_Hirshfeld_moment_muB": 0.67}, "RPBE": {"guest_Hirshfeld_moment_muB": 0.95}, "change_in_work_of_separation_eV_per_guest": {"r²SCAN": 0.06, "PBEsol": 0.01, "RPBE": 0.07}, "at_this_coverage": {"r²SCAN": {"J_m2": 0.01, "percent_of_the_clean_work": 0.3}}, "agreement": "In r²SCAN and RPBE it raises the work of this parting, which may not be the easiest. In PBEsol the value is within 0.05 eV of zero. They span 0.06 eV, or 86% of the largest."}, "with_the_guest_on_the_face_of_the_other_material": "No form there counted, so there's no value, though that parting may be the easier one.", "notes_on_the_results": {"doubts": ["In r²SCAN, PBEsol and RPBE, on the faces, the cell without the guest is magnetic, and the guest can change its moments.", "The clean Al3Sc parts more easily within itself, so this isn't where the joint would break, and its own atoms may also gain by staying on the other face."]}}, "structure": {"about": "The lowest form at the interface, relaxed in r²SCAN, in Å, from the guest outwards. The interface is normal to z.", "cell": [[8.669, 5.005, 0.0], [-8.669, 5.005, 0.0], [0.0, 0.0, 23.978]], "atoms": "Ti 0.00 0.00 0.00; Al 1.42 -2.45 -0.01; Al 2.83 0.00 -0.02; Sc -1.47 0.85 2.27; Al -2.89 0.01 -0.04; Al -1.45 2.50 -0.04; Al -0.03 1.66 -2.37; Al -1.46 -0.81 -2.37; Al 1.42 0.79 2.42; Al 0.02 -1.63 2.42; Sc 1.44 -0.83 -2.41; Sc -1.49 -2.53 0.00; Sc 1.44 2.55 0.00; Al 2.83 -1.64 2.44; Al 2.86 1.68 -2.39; Al -0.03 -3.31 -2.39; Al -2.92 1.68 -2.40; Al -0.06 3.37 2.45; Al -2.95 -1.63 2.45; Ti -0.01 0.01 4.76; Sc 4.33 0.85 2.26; Sc 4.32 -2.49 -0.01; Al 4.31 -0.83 -2.39; Al -4.36 -2.46 -0.02; Al 2.87 -3.32 -2.39; Al 1.41 4.17 -2.40; Al -2.91 -3.31 -2.40; Al 1.41 0.86 -4.76; Al -0.04 -1.66 -4.76; Sc -4.37 -0.82 -2.38; Al -4.35 0.80 2.44; Sc -1.47 0.85 -4.78; Ti 1.42 2.51 4.68; Ti -1.47 -2.49 4.68; Ti 2.86 0.01 4.73; Ti 1.42 -2.48 4.73; Ti -1.46 2.52 4.74; Ti -2.92 0.01 4.74; Al -5.77 0.02 -0.02; Al 5.77 -0.02 -0.02; Al 2.88 -1.66 -4.77; Al -0.02 3.34 -4.75; Al -2.91 -1.65 -4.75; N 1.43 -0.82 5.91; N -0.01 1.68 5.91; N -1.47 -0.83 5.91; Al -5.74 -1.64 2.46; Al 2.86 3.35 -4.76; Sc 4.31 0.85 -4.77; Sc 1.41 -4.16 -4.77; Al -1.47 -4.15 -4.76; Al 5.80 -1.63 2.44; Al -4.36 0.85 -4.76; N 2.86 1.68 5.91; N -0.03 -3.32 5.91; N -2.92 1.68 5.91; Ti 4.32 -2.49 4.69; Ti -4.36 -2.48 4.75; Al -0.04 0.02 -7.13; Ti 1.43 0.84 7.14; Ti -0.02 -1.66 7.14; Ti -1.47 0.84 7.14; N 4.31 -0.83 5.91; N 2.87 -3.32 5.91; N 1.42 4.17 5.91; N -2.90 -3.32 5.91; N -4.36 -0.82 5.91; Ti 5.76 0.01 4.75; Ti -5.79 0.01 4.75; Sc 7.20 -0.81 -2.38; Sc -7.24 0.82 2.26; Al 5.75 -1.66 -4.76; Al 7.21 0.79 2.46; Al 2.89 0.02 -7.13; Al -1.47 2.49 -7.13; Al 1.42 -2.52 -7.13; Al -2.90 0.02 -7.13; Sc 1.42 2.51 -7.14; Sc -1.47 -2.49 -7.14; Ti 2.87 -1.66 7.14; Ti -0.02 3.35 7.14; Ti -2.91 -1.66 7.14; Ti 4.31 0.84 7.13; Ti 1.42 -4.16 7.14; Ti 2.87 3.35 7.14; Ti -4.36 0.84 7.14; N -0.02 0.01 8.42; Al 8.63 0.00 -0.02; Al 4.31 2.49 -7.13; Al -0.01 -4.98 -7.13; Sc 4.31 -2.49 -7.15; N 2.87 0.01 8.42; N 1.42 -2.49 8.42; N 1.42 2.51 8.42; N -1.47 -2.49 8.42; N -1.47 2.51 8.42; N -2.91 0.01 8.42; Al 5.74 0.02 -7.13; Al -5.82 0.02 -7.13; Ti 5.76 -1.66 7.14; N 7.20 -0.82 5.91; Sc 1.42 -0.82 -9.40; Al -0.07 1.65 -9.59; Al -1.47 -0.77 -9.59; N 4.31 -2.49 8.42; N 4.31 2.51 8.42; Ti 1.42 -0.82 9.70; Ti -0.02 1.68 9.69; Ti -1.47 -0.82 9.69; Ti 8.64 0.01 4.75; Al -2.87 1.65 -9.59; Al 2.91 1.65 -9.59; Al 0.02 -3.35 -9.59; Ti 7.20 0.84 7.14; N 5.76 0.01 8.42; N -5.80 0.01 8.42; Ti 2.87 1.68 9.69; Ti -0.02 -3.33 9.69; Ti -2.91 1.68 9.69; Sc -4.36 -0.82 -9.40; Al 4.31 -0.77 -9.59; Al 2.82 -3.35 -9.59; Ti 4.31 -0.82 9.69; Ti 2.86 -3.33 9.69; Ti -4.36 -0.82 9.70; N 1.42 0.85 10.92; N -1.47 0.84 10.92; N -0.03 -1.66 10.92; Al 5.71 1.65 -9.59; Ti 5.76 1.68 9.69; N 2.87 -1.66 10.92; N -0.01 3.34 10.92; N -2.90 -1.66 10.92; N 4.31 0.84 10.92; N 1.42 -4.16 10.92; N 2.86 3.34 10.92; N -1.47 -4.15 10.92; N -4.36 0.85 10.92; Sc 7.20 -0.82 -9.40; Ti -0.03 0.01 -11.89; Al -7.25 -0.77 -9.59; N 8.65 0.01 8.42; Ti 7.20 -0.82 9.70; Ti -7.25 -0.82 9.69; Ti 1.42 2.51 -11.83; Ti -1.47 -2.49 -11.83; Ti 2.87 0.01 -11.89; Ti 1.42 -2.50 -11.89; Ti -1.47 2.50 -11.89; Ti -2.91 0.01 -11.89; N 5.75 -1.66 10.92; Ti 4.31 -2.49 -11.83; Ti 4.31 2.50 -11.89; Ti -0.02 -4.99 -11.89; Ti 5.75 0.01 -11.89; Ti -5.81 0.01 -11.89"}, "run_times": ["relaxations with the learned potential PET-MAD, which propose the guest's sites, 3 runs (108 to 156 atoms): 80 to 125 s each on 16 vCPUs (AMD EPYC).", "r²SCAN relaxation, 9 runs (108 to 156 atoms): 79 to 459 s each on 8 vCPUs (AMD EPYC, Intel Xeon).", "r²SCAN single point, with a search for lower electronic states, in the DFT code, 2 runs (108 atoms): 355 to 574 s each on 8 vCPUs (AMD EPYC, Intel Xeon).", "r²SCAN single point, with a search for lower electronic states, in the DFT code, 3 runs (108 to 156 atoms): 208 to 799 s each on 16 vCPUs (AMD EPYC, Intel Xeon).", "PBEsol stresses of the perfect crystal, for its lattice, in the DFT code (4 atoms): 5 s on 16 vCPUs (AMD EPYC).", "PBEsol single point, with a search for lower electronic states, in the DFT code, 2 runs (108 to 156 atoms): 172 to 440 s each on 16 vCPUs (Intel Xeon).", "PBEsol single point, with a search for lower electronic states, in the DFT code (108 atoms): 137 s on 8 vCPUs (AMD EPYC).", "RPBE stresses of the perfect crystal, for its lattice, in the DFT code (4 atoms): 5 s on 16 vCPUs (AMD EPYC).", "RPBE single point, with a search for lower electronic states, in the DFT code, 2 runs (108 to 156 atoms): 288 to 323 s each on 16 vCPUs (AMD EPYC 9755, Intel Xeon).", "RPBE single point, with a search for lower electronic states, in the DFT code (108 atoms): 166 s on 8 vCPUs (AMD EPYC).", "r²SCAN single point, with a search for lower electronic states, in the DFT code, 2 runs (156 atoms): 36 to 145 s each on one H200.", "r²SCAN single point, with a search for lower electronic states, in the DFT code, 2 runs (156 atoms): 499 to 937 s each on 32 vCPUs (Intel Xeon).", "PBEsol single point, with a search for lower electronic states, in the DFT code, 2 runs (156 atoms): 19 to 53 s each on one H200.", "RPBE single point, with a search for lower electronic states, in the DFT code, 2 runs (156 atoms): 28 to 59 s each on one H200.", "r²SCAN relaxation (156 atoms): 30 s on one H200.", "r²SCAN relaxation, 2 runs (156 atoms): 551 to 678 s each on 16 vCPUs (Intel Xeon, Intel Xeon 6975P-C).", "r²SCAN relaxation (156 atoms): 20 s on one H100.", "r²SCAN single point, with a search for lower electronic states, in the DFT code, 2 runs (156 atoms): 134 to 143 s each on one H100.", "PBEsol single point, with a search for lower electronic states, in the DFT code (156 atoms): 34 s on one H100.", "RPBE single point, with a search for lower electronic states, in the DFT code (156 atoms): 33 s on one H100."]}